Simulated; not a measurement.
{"formula": "La3Cu3Bi4", "space_group": "I-43d", "property": "phonon spectrum", "method": {"name": "harmonic phonons by finite displacements in r²SCAN+rVV10", "program": "The DFT code for the forces and phonopy 4.13 for the interpolation, with our own scripts for the force constants and sums", "known_error": "In our tests of r²SCAN on insulators without moments, the highest optical frequency at Γ, without any longitudinal shift, was typically 1.3% from the measured one (91 crystals) and the entropy at 298 K 1.2% (62), with nine in ten within about 6 and 4%, but one soft polar mode was 30% too low."}, "notes": ["The force constants are from frozen waves at 3 distinct wavevectors, on a superlattice that is at least 17 Å across.", "The LO–TO splitting is from Born charges and ε∞ found by perturbation theory with r²SCAN.", "The optical frequencies at Γ are without the shift of the longitudinal modes.", "The sums over the modes are given whether or not the crystal survives to each temperature, and leave out anharmonicity and thermal expansion.", "An instability between the calculated wavevectors could be missed, as could a weak one to a uniform strain.", "The Debye temperature is that of a Debye spectrum with the same mean frequency, and can lie far from the usual one, which rests on the sound waves.", "The dispersion's lines are in the reciprocal axes of the conventional cell, and run from Γ up to the wave that doubles the primitive cell. A point with * is interpolated, which is least sure for the lowest branches, and can make a real mode imaginary. At ζ = 0 the longitudinal modes have their shift for that direction.", "The vibrations are calculated without spin–orbit coupling, which can shift them with such heavy atoms.", "The remaining notes are on the crystal's structure and ground state.", "The ground state's band edges weren't searched for again with spin–orbit coupling, so its gap with that may be too wide. The ground state's two gaps alone don't show whether spin–orbit coupling has inverted the bands.", "With spin–orbit coupling a gap in r²SCAN+rVV10 is usually too narrow, unless the bands are inverted, so it needn't be nearer the real one than the gap without."], "caution": "The crystal's structure or ground state is in some doubt; see the notes after the results.", "structure": {"cell": {"a": 10.024}, "sites": [["La", "12a", 0.375, 0, 0.25], ["Cu", "12b", 0.875, 0, 0.25], ["Bi", "16c", 0.0805, 0.0805, 0.0805]], "relaxed_in": "r²SCAN+rVV10", "starting_structure": "a calculated one from the Materials Project"}, "values": {"has_imaginary_modes": false, "highest_frequency_cm-1": 163, "optical_frequencies_at_gamma_cm-1": [62, 70, 70, 70, 72, 72, 72, 74, 74, 76, 78, 78, 78, 79, 79, 79, 79, 79, 79, 80, 80, 92, 92, 92, 100, 100, 100, 102, 102, 102, 111, 111, 114, 119, 119, 119, 132, 132, 132, 132, 132, 132, 138, 138, 138, 143, 143, 143, 145, 145, 145, 153, 161, 161, 162, 162, 162], "highest_longitudinal_frequency_at_gamma_cm-1": 163, "frequencies_at_zone_boundary_cm-1": {"N": [47, 47, 48, 48, 64, 64, 68, 68, 70, 70, 72, 72, 76, 76, 76, 76, 79, 79, 81, 81, 85, 85, 87, 87, 92, 92, 96, 96, 100, 100, 104, 104, 107, 107, 109, 109, 110, 110, 119, 119, 126, 126, 134, 134, 140, 140, 142, 142, 142, 142, 144, 144, 146, 146, 158, 158, 161, 161, 163, 163], "H": [61, 61, 61, 61, 61, 61, 62, 62, 63, 63, 63, 63, 82, 82, 82, 82, 82, 82, 88, 88, 88, 88, 88, 88, 97, 97, 97, 97, 97, 97, 99, 99, 99, 99, 101, 101, 119, 119, 119, 119, 119, 119, 136, 136, 136, 136, 136, 136, 144, 144, 144, 144, 144, 144, 162, 162, 162, 162, 162, 162]}, "dispersion_cm-1": {"(ζ, 0, 0)": {"ζ = 0": [0, 0, 0, 62, 70, 70, 71, 72, 72, 72, 74, 74, 76, 78, 78, 79, 79, 79, 79, 79, 79, 79, 80, 80, 92, 92, 92, 100, 100, 100, 102, 102, 102, 111, 111, 114, 119, 119, 127, 131, 131, 131, 132, 132, 132, 138, 138, 139, 143, 143, 143, 145, 145, 145, 153, 161, 161, 162, 162, 163], "ζ = 1/2*": [35, 35, 58, 59, 64, 64, 64, 66, 68, 68, 69, 71, 76, 76, 78, 80, 80, 81, 82, 84, 84, 85, 87, 89, 91, 91, 93, 96, 100, 100, 100, 103, 103, 108, 111, 111, 113, 118, 118, 123, 123, 132, 133, 135, 135, 136, 141, 142, 142, 142, 143, 143, 146, 146, 156, 161, 161, 162, 162, 163], "ζ = 1": [61, 61, 61, 61, 61, 61, 62, 62, 63, 63, 63, 63, 82, 82, 82, 82, 82, 82, 88, 88, 88, 88, 88, 88, 97, 97, 97, 97, 97, 97, 99, 99, 99, 99, 101, 101, 119, 119, 119, 119, 119, 119, 136, 136, 136, 136, 136, 136, 144, 144, 144, 144, 144, 144, 162, 162, 162, 162, 162, 162]}, "(ζ, ζ, 0)": {"ζ = 0": [0, 0, 0, 62, 70, 70, 71, 72, 72, 72, 74, 74, 76, 78, 78, 79, 79, 79, 79, 79, 79, 79, 80, 80, 92, 92, 92, 100, 100, 100, 102, 102, 102, 111, 111, 114, 119, 119, 127, 131, 131, 131, 132, 132, 132, 138, 138, 139, 143, 143, 143, 145, 145, 145, 153, 161, 161, 162, 162, 163], "ζ = 1/4*": [25, 25, 43, 59, 63, 66, 67, 70, 71, 72, 72, 73, 74, 76, 77, 77, 78, 79, 80, 82, 82, 85, 86, 88, 89, 92, 94, 97, 98, 101, 102, 102, 102, 110, 112, 114, 115, 116, 120, 124, 127, 129, 134, 134, 138, 139, 139, 140, 142, 143, 144, 145, 145, 146, 154, 161, 161, 162, 163, 163], "ζ = 1/2": [47, 47, 48, 48, 64, 64, 68, 68, 70, 70, 72, 72, 76, 76, 76, 76, 79, 79, 81, 81, 85, 85, 87, 87, 92, 92, 96, 96, 100, 100, 104, 104, 107, 107, 109, 109, 110, 110, 119, 119, 126, 126, 134, 134, 140, 140, 142, 142, 142, 142, 144, 144, 146, 146, 158, 158, 161, 161, 163, 163]}, "(ζ, ζ, ζ)": {"ζ = 0": [0, 0, 0, 62, 70, 70, 71, 72, 72, 72, 74, 74, 76, 78, 78, 79, 79, 79, 79, 79, 79, 79, 80, 80, 92, 92, 92, 100, 100, 100, 102, 102, 102, 111, 111, 114, 119, 119, 127, 131, 131, 131, 132, 132, 132, 138, 138, 139, 143, 143, 143, 145, 145, 145, 153, 161, 161, 162, 162, 163], "ζ = 1/2*": [55, 55, 55, 55, 55, 55, 55, 55, 71, 71, 71, 71, 75, 75, 78, 78, 78, 78, 85, 85, 88, 88, 88, 88, 96, 96, 97, 97, 97, 97, 106, 106, 106, 106, 106, 106, 112, 112, 112, 112, 125, 125, 140, 140, 140, 140, 140, 140, 143, 143, 145, 145, 145, 145, 159, 159, 159, 159, 163, 163], "ζ = 1": [61, 61, 61, 61, 61, 61, 62, 62, 63, 63, 63, 63, 82, 82, 82, 82, 82, 82, 88, 88, 88, 88, 88, 88, 97, 97, 97, 97, 97, 97, 99, 99, 99, 99, 101, 101, 119, 119, 119, 119, 119, 119, 136, 136, 136, 136, 136, 136, 144, 144, 144, 144, 144, 144, 162, 162, 162, 162, 162, 162]}}, "density_of_states": {"bin_width_cm-1": 10, "percent_of_modes": [0, 0, 0, 1, 2, 4, 7, 15, 11, 8, 10, 7, 4, 8, 13, 3, 7]}, "mean_frequency_cm-1": 105, "mean_frequency_by_element_cm-1": {"La": 103, "Cu": 129, "Bi": 87}, "debye_temperature_of_the_mean_frequency_K": 201, "widest_gap_cm-1": 7, "branch_groups": [{"branches": 54, "range_cm-1": [0, 146], "kinetic_energy_percent": {"Bi": 43, "La": 32, "Cu": 25}}, {"branches": 6, "range_cm-1": [153, 163], "kinetic_energy_percent": {"Cu": 76, "Bi": 16}}], "zero_point_energy_meV_per_atom": 19.5, "vibrational_free_energy_meV_per_atom": {"50 K": 18, "100 K": 12, "200 K": -16, "298 K": -56, "600 K": -223, "1000 K": -504}, "vibrational_entropy_J_per_K_mol_atoms": {"50 K": 6.8, "100 K": 18.6, "200 K": 34.1, "298 K": 43.7, "600 K": 60.9, "1000 K": 73.6}, "isochoric_heat_capacity_J_per_K_mol_atoms": {"50 K": 12.7, "100 K": 20.5, "200 K": 23.7, "298 K": 24.4, "600 K": 24.8, "1000 K": 24.9}, "isochoric_specific_heat_at_298_K_J_per_g_K": 0.169, "mean_on_site_force_constant_N_per_m": {"La": 94, "Cu": 66, "Bi": 104}, "rms_displacement_along_one_axis_at_298_K_Å": {"La": 0.085, "Cu": 0.099, "Bi": 0.081}, "rms_displacement_along_one_axis_at_0_K_Å": {"La": 0.036, "Cu": 0.048, "Bi": 0.032}}, "ground_state": {"method": "r²SCAN+rVV10", "program": "dft", "energy_above_hull_meV_per_atom": 8, "magnetic_order": "none"}, "notes_on_the_results": {"notes": ["The zone's boundary is listed only where a wave doubles the cell. The softest mode there has 59% of its kinetic energy on Bi, 27% on La and 14% on Cu, and moves the atoms mostly across the wavevector.", "The remaining notes are on the crystal's structure and ground state.", "In r²SCAN+rVV10, a gap as narrow as this crystal's is often half the real one, or less."]}, "run_times": {"this_property": ["r²SCAN+rVV10 single point (20 atoms, 128 k-points): 85 s on 4 vCPUs (AMD EPYC).", "r²SCAN+rVV10 single point, 24 runs: from 52 s (20 atoms, 128 k-points) to 7.0 min (40 atoms, 4×4×4 k-mesh) on 16 vCPUs, summing to 83 min.", "r²SCAN DFPT permittivity and Born charges with their ground state (20 atoms, 5×5×5 k-mesh, further k-points of its own for the field's response): 2.4 min on 16 vCPUs (AMD EPYC).", "phonopy, phonon spectrum and thermal properties from given force constants (20 atoms): 2 s on 4 vCPUs (AMD EPYC).", "phonopy, phonon density of states from given force constants (20 atoms): 1 s on 4 vCPUs (AMD EPYC).", "phonopy, phonon dispersion from given force constants (20 atoms): 1 s on 4 vCPUs (AMD EPYC).", "Together these used 23 vCPU-hours."]}}